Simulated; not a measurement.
{"formula": "Ca4BiSbS", "space_group": "I4mm", "property": "band gap", "method": {"name": "HSE06, without phonons or spin–orbit coupling, but for the values that name the coupling", "program": "dft", "known_error": "In our tests on 56 compounds of Tl, Pb or Bi, HSE06 without spin–orbit coupling missed the measured gap by 0.5 eV on average, and was usually too wide."}, "notes": ["The change that spin–orbit coupling makes to the gap is from HSE06 made self-consistent with it.", "In our tests on 16 gaps under 4 eV, HSE06 with the coupling was 0.2 eV narrower than measured on average, and it can be 1 eV narrower in an ionic crystal.", "Coordinates of k are in the reciprocal axes of the conventional cell."], "structure": {"cell": {"a": 5.139, "c": 16.438}, "sites": [["Ca", "2a", 0, 0, 0], ["Ca", "2a", 0, 0, 0.3494], ["Ca", "4b", 0, 0.5, 0.1721], ["Bi", "2a", 0, 0, 0.8096], ["Sb", "2a", 0, 0, 0.539], ["S", "2a", 0, 0, 0.1741]], "relaxed_in": "r²SCAN+rVV10", "starting_structure": "a calculated one from the Open Quantum Materials Database"}, "values": {"band_gap_eV": 1.38, "gap_type": "indirect", "valence_top_at": "Γ", "conduction_bottom_at": "zone-boundary point k = (0, 0, 1)", "least_direct_gap_eV": 1.51, "least_direct_gap_at": "Γ", "band_gap_with_spin_orbit_eV": 1.03, "least_direct_gap_with_spin_orbit_eV": 1.18}, "ground_state": {"method": "r²SCAN+rVV10", "program": "dft", "energy_above_hull_meV_per_atom": 81, "band_gap_eV": 1.1, "band_gap_with_spin_orbit_eV": 0.79, "magnetic_order": "none"}, "run_times": {"this_property": ["HSE06 single point with band energies, 2 runs (7 atoms): 11 s (25 k-points, bands at 2 k-points) and 13 s (64 k-points, bands at 1 k-point) on 16 vCPUs (AMD EPYC).", "HSE06+SOC single point with band energies (7 atoms, 25 k-points, bands at 2 k-points): 64 s on 16 vCPUs (AMD EPYC).", "Together these used 23 vCPU-minutes."]}}